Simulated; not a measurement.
{"step": "SiH2F2* → SiHF2* + H*", "face": "C54-TiSi₂(131)", "about": "Part of a network of reactions for the thermal atomic layer deposition of TiSi2 on itself. The slab was cut from the crystal at rev-vdW-DF2's lattice (a = 4.805, b = 8.267, c = 8.541 Å), and is 7.5 Å thick, with its lowest 50% of atoms held and Si and Ti outermost. In rev-vdW-DF2 its surface energy is 10% above that of the lowest face that was tried, (111), at chemical potentials midway between those of the film's equilibria with its two neighbouring solids. In rev-vdW-DF2's tests of this slab with Cl, CO and an adatom, a finer k-mesh than the energies' moved an energy of adsorption by up to 0.01 eV (0.8%), a wider cell (where the site was the same) by 0.008 eV (0.5%), and more held layers by 0.01 eV (0.7%), where the percentages are of those energies' mean size. By rev-vdW-DF2's static energies this ending would take up more Si even at the film's Si-poor limit, so a lone fragment here binds to a face that would probably be partly covered. The film is taken to be this form of the crystal, though it may grow in another, or be amorphous.", "method": "Plane-wave PAW DFT in our DFT code. rev-vdW-DF2 made the structures and vibrations, from starts that learned potentials proposed, and r²SCAN+rVV10, optB88-vdW and RPBE are single points on those structures. optB88-vdW is close kin to rev-vdW-DF2, so their agreement shows little, and RPBE has no dispersion, so it binds large fragments too weakly. A star marks what is adsorbed. Each fragment is alone in its cell on a clean face, where a film that grows is crowded and rough. Energies are electronic, with no zero-point energy unless they say so. The slab is Ti24Si48, with its lowest 36 atoms held, in a cell of 1.11 nm² by 22.5 Å, with a dipole correction. Its k-mesh is 2×2 shifted for structures and 3×3 shifted for energies, which are extrapolated from a Gaussian smearing of 0.2 eV. Each energy had a search for lower electronic states. rev-vdW-DF2's also tested for a magnet, and the other methods have spin only where it found one. Wavenumbers are with the slab held still, so by the reduced mass the stretch of a bond to one of its atoms is too low, by up to about half where that atom is much the lighter. Reactants and products are each at their lowest found, and apart, from runs that aren't among those timed here. For a metal complex that any cycle doses, a whole silane, H2, O2, O3 and N2O, that is only among the forms in which it lands from the gas. Free molecules and solids were relaxed in rev-vdW-DF2 too, in cells and meshes of their own, and each method has one cutoff for them and the slab. Atoms count as bonded within 1.22 times the sum of their covalent radii plus 0.1 Å, and hollows of different stacking aren't told apart.", "search": "The learned potential PET-MAD began 18 scans and 40 guesses with the bonds half made, and refined the lowest, which it also tried at 24 other places. Another learned potential climbed from 32 copies of the lowest tops. DFT tried 3 of the lowest paths, and a lower one may exist. Moves between sites and conformers are taken to be faster than the step. One calculator jumped between all these structures, which is the likely cause of any warning on its trajectory's energy.", "known_errors": ["Against 15 barriers of small molecules on Ru, Rh, Ir and NiAl, derived from measurements (three are those of functionals that match molecular beams, one of them RPBE), the mean absolute error was 0.41 eV (46% of the mean size) in rev-vdW-DF2, 0.50 (55%) in r²SCAN+rVV10, 0.35 (39%) in optB88-vdW and 0.16 (18%) in RPBE. On average rev-vdW-DF2 put the 7 from the gas 0.56 eV (77%) too low, the 5 splittings on the surface 0.29 eV (31%) too low and the 3 recombinations 0.28 eV (22%) too high. In rev-vdW-DF2, 29 differences between them of over 0.2 eV (0.87 on average) were 58% off, and 86% had the right sign. So rev-vdW-DF2 missed our pass mark (0.2 eV and 25%, with differences under 50% off and 85% right in sign). RPBE met it. Trends between faces are barely tested. No measured case had a halogen, a precursor or a large ligand, or was on Mo or a silicide.", "A random 162 steps were searched again on PET-MAD alone, about three times as hard and from another seed. In rev-vdW-DF2 its top was over 0.1 eV lower (about 14% of a typical barrier) in 24, and that much higher in 11. Only 10 of the lower ones were converged saddles that lead to the products, and those were at most 0.5 eV lower.", "As a test of the program alone, VASP made r²SCAN+rVV10 single points on the same structures for 1099 steps of smaller fragments without spin. Its barriers differed from our DFT code's by a mean 0.004 eV (0.6% of their mean size), and by at most 0.03."], "outcome": "The top is a saddle that was converged on DFT's forces, with a negative curvature along its mode. DFT relaxations from its two sides gave the structures before and after it. Those could stop at 0.05 eV/Å, so either may be a shelf and no true minimum.", "top_above_the_reactants_eV": {"rev-vdW-DF2": 0.02, "r²SCAN+rVV10": 0.04, "optB88-vdW": 0.01, "RPBE": 0.05, "range": "0.04 eV, of values near zero (0.03 eV without RPBE)"}, "top_above_the_free_molecule_eV": {"rev-vdW-DF2": -1.24, "r²SCAN+rVV10": -1.34, "optB88-vdW": -1.18, "RPBE": -0.51, "range": "0.83 eV, 78% of their mean size (0.16 eV without RPBE)", "signs": "agree"}, "reaction_energy_eV": {"rev-vdW-DF2": -0.48, "r²SCAN+rVV10": -0.54, "optB88-vdW": -0.46, "RPBE": -0.44, "range": "0.10 eV, 21% of their mean size (0.08 eV without RPBE)", "signs": "agree"}, "rates": {"about": "By transition-state theory, at kT/h over the highest in free energy of the top and the two sides, with no tunnelling, diffusion or count of equivalent paths. Where two fragments meet, a constant is per site, and is to be multiplied by both coverages. The adsorbate's atoms vibrate harmonically on a rigid slab, with imaginary modes and those under 50 cm⁻¹ raised to that, which understates the entropy of what is loosely bound.", "°C": [200, 300, 400], "forward": {"rev-vdW-DF2_zero_point_change_to_the_top_eV": -0.08, "rev-vdW-DF2_prefactor_over_the_top_at_300_°C_per_s": "5.9e+12", "log10_rate_constant_per_s": {"rev-vdW-DF2": [13.0, 13.1, 13.1], "r²SCAN+rVV10": [13.0, 13.1, 13.1], "optB88-vdW": [13.0, 13.1, 13.1], "RPBE": [13.0, 13.0, 13.0], "range": [0.0, 0.1, 0.1], "range_without_RPBE": [0.0, 0.0, 0.0]}}, "backward": {"rev-vdW-DF2_zero_point_change_to_the_top_eV": -0.02, "rev-vdW-DF2_prefactor_over_the_top_at_300_°C_per_s": "1.8e+13", "log10_rate_constant_per_s": {"rev-vdW-DF2": [7.8, 8.8, 9.6], "r²SCAN+rVV10": [7.1, 8.3, 9.1], "optB88-vdW": [8.0, 9.0, 9.7], "RPBE": [8.2, 9.1, 9.8], "range": [1.1, 0.8, 0.7], "range_without_RPBE": [0.9, 0.7, 0.6]}}, "from_the_gas": {"about": "Of an ideal gas that is trapped at every collision, and then either leaves or takes this step, on 15 sites a nm².", "collisions_per_site_and_s_at_10_Pa": [9800.0, 8900.0, 8200.0], "log10_chance_per_collision": {"rev-vdW-DF2": [0.0, 0.0, 0.0], "r²SCAN+rVV10": [0.0, 0.0, 0.0], "optB88-vdW": [0.0, 0.0, 0.0], "RPBE": [0.0, -0.1, -0.2], "range": [0.0, 0.1, 0.2], "range_without_RPBE": [0.0, 0.0, 0.0]}}}, "in_rev-vdW-DF2": {"apart": {"SiH2F2*": "Si to 1 Si and 2 Ti; H to 1 Ti (×2)", "SiHF2*": "Si to 3 Si and 2 Ti; H to 1 Ti; F to 1 Ti", "H*": "H to 2 Ti"}, "along_the_path": {"before": {"eV_against_the_top_on_the_structures_mesh": -0.01, "parting_Si2–H4_Å": 1.71, "bonded": "F to 1 Ti; Si to 1 Si and 2 Ti; H to 1 Ti"}, "top": {"eV_against_the_top_on_the_structures_mesh": 0.0, "parting_Si2–H4_Å": 1.9, "bonded": "F to 1 Ti; Si to 2 Ti; H to 1 Ti"}, "after": {"eV_against_the_top_on_the_structures_mesh": -0.04, "parting_Si2–H4_Å": 2.38, "bonded": "F to 1 Ti; Si to 2 Ti; H to 1 Si and 1 Ti"}}, "at_the_top": {"bonds_to_the_slab_Å": {"F1–Ti(s)": [2.02], "Si2–Ti(s)": [2.53, 2.91], "H4–Ti(s)": [1.84]}, "own_bonds_Å": {"F1–Si2": 1.81, "Si2–H3": 1.49, "Si2–H4": 1.9, "Si2–F5": 1.63}, "bader_charge_e": -0.85, "bader_charges_e": {"F1": -0.83, "Si2": 1.91, "H3": -0.65, "H4": -0.42, "F5": -0.87}, "work_function_eV": {"clean": 4.38, "with_it": 4.79}, "d_band_centre_of_the_bonded_atoms_when_clean_eV": 1.09, "largest_move_of_a_slab_atom_Å": 0.25, "wavenumbers_cm-1": "269i 69 92 150 206 261 295 363 454 535 773 779 827 1385 2144", "structure_Å": "F1 0.00 0.00 2.00; Si2 0.47 -1.74 1.84; H3 1.54 -1.70 2.88; H4 0.99 -3.38 1.04; F5 -0.83 -2.30 2.66; Ti(s) -0.12 0.46 0.04; Ti(s) 0.78 -2.49 -0.56"}}, "run_times": ["a search for a fragment's poses with the learned potential PET-MAD (77 atoms): 729 s on 16 vCPUs (AMD EPYC).", "a search for a step's saddles with the learned potential PET-MAD (77 atoms): 372 s on 16 vCPUs (Intel Xeon).", "rev-vdW-DF2 search for a saddle and its ends in our DFT code, with the learned potential PET-MAD choosing the steps (77 atoms): 379 s on 16 vCPUs (AMD EPYC).", "rev-vdW-DF2 relaxation of a slab in our DFT code (72 atoms): 31 s on 16 vCPUs (AMD EPYC).", "rev-vdW-DF2 single point on a slab in our DFT code, with a search for lower electronic states, 3 runs (72 to 77 atoms): 17 to 180 s each on 16 vCPUs (AMD EPYC, Intel Xeon).", "r²SCAN+rVV10 single point on a slab in our DFT code, with a search for lower electronic states, 2 runs (72 to 77 atoms): 97 to 110 s each on 16 vCPUs (AMD EPYC).", "optB88-vdW single point on a slab in our DFT code, with a search for lower electronic states, 2 runs (72 to 77 atoms): 41 to 51 s each on 16 vCPUs (AMD EPYC, Intel Xeon).", "RPBE single point on a slab in our DFT code, with a search for lower electronic states, 2 runs (72 to 77 atoms): 20 to 38 s each on 16 vCPUs (AMD EPYC, Intel Xeon).", "searches for saddles and their ends with a learned potential, and not DFT (77 atoms): 16 s on one shared H100.", "rev-vdW-DF2 force constants of an adsorbate by finite differences in our DFT code (77 atoms): 246 s on 16 vCPUs (AMD EPYC)."]}